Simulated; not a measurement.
{"formula": "Sc2Ir2Al", "space_group": "Immm", "property": "relaxed structure and formation energy", "method": {"name": "r²SCAN", "program": "dft", "known_error": "On alloys and other crystals with few anions or none in our tests, it missed measured formation enthalpies by 0.05 eV per atom and volumes by 1.5% on average. Its competing phases and elements may have used any of our builds. Put on one zero, their energies agreed within 0.13 meV per atom in nine of ten, but about one magnetic run in fifty ended in another state."}, "notes": ["A learned potential took the relaxation's first steps, and DFT finished it. No distortion of lower symmetry was looked for, except any that an order of spins or orbitals brings, so the crystal may be unstable against one.", "The values with spin–orbit coupling rest on a further run, with no atom moved. All the others leave it out.", "The hull is built from a list of measured and predicted phases of these elements, in the same method. Most of those were relaxed by a learned potential and then loosely by DFT, which in a few left the potential's cell as it was.", "In our tests the cohesive energies of 22 transition metals missed by 0.4 eV per atom on average, and a compound carries its elements' errors in proportion.", "The states at the Fermi level are averaged over about 0.1 eV.", "The formation energy is relative to hcp Sc (ferromagnetic in r²SCAN, unlike the real metal; the moments lower that metal by about 40 meV per Sc atom), fcc Ir and fcc Al.", "Our list of phases has no other structure of this formula, so none was compared."], "values": {"formation_energy_eV_per_atom": -1.03, "energy_above_hull_meV_per_atom": 54, "cohesive_energy_eV_per_atom": 6.21, "band_gap_eV": 0.0, "states_at_fermi_level_per_eV_per_atom": 0.4, "unenhanced_sommerfeld_coefficient_mJ_per_K2_per_mol_of_atoms": 0.95, "density_g_per_cm3": 9.41, "volume_Å3_per_atom": 17.69, "magnetic_order": "none", "formation_energy_with_spin_orbit_eV_per_atom": -1.021, "band_gap_with_spin_orbit_eV": 0.0, "states_at_fermi_level_with_spin_orbit_per_eV_per_atom": 0.39, "dimensions_of_bonding": 3, "is_polar": false, "nearest_neighbours_Å": {"Ir–Al": 2.5, "Sc–Ir": 2.77}, "neighbours": {"Sc": "6 Ir (2 at 2.77 and 4 at 2.87 Å), 4 Al (2 at 3.09 and 2 at 3.22 Å) and 5 Sc (1 at 3.11 and 4 at 3.55 Å)", "Ir": "2 Al at 2.50 Å, 2 Ir at 2.67 and 2.97 Å and 6 Sc (2 at 2.77 and 4 at 2.87 Å)", "Al": "4 Ir at 2.50 Å and 8 Sc (4 at 3.09 and 4 at 3.22 Å) [distorted icosahedron]"}, "lowest_mixture_of_other_formulas": [{"formula": "ScIr", "space_group": "Pm-3m", "share_of_atoms": 0.45, "formation_energy_eV_per_atom": -1.122, "structure_is_from": "the Materials Project"}, {"formula": "Sc6Ir5Al7", "space_group": "P6_3/mcm", "share_of_atoms": 0.45, "formation_energy_eV_per_atom": -1.045, "structure_is_from": "OQMD"}, {"formula": "ScIr2Al", "space_group": "Fm-3m", "share_of_atoms": 0.1, "formation_energy_eV_per_atom": -1.095, "structure_is_from": "the Materials Project"}], "energy_above_that_mixture_meV_per_atom": 54}, "structure": {"cell": {"a": 4.03, "b": 5.636, "c": 7.788}, "sites": [["Sc", "4i", 0, 0, 0.3003], ["Ir", "4g", 0, 0.2632, 0], ["Al", "2b", 0, 0.5, 0.5]], "relaxed_in": "r²SCAN", "before_relaxation": {"source": "a calculated one from the Alexandria database", "space_group": "Immm", "cell": {"a": 4.064, "b": 5.656, "c": 7.806}, "sites": [["Sc", "4i", 0, 0, 0.3003], ["Ir", "4g", 0, 0.2632, 0], ["Al", "2b", 0, 0.5, 0.5]]}}, "notes_on_the_results": {"notes": ["No lower state came from starting with parallel or opposed spins."]}, "run_times": {"relaxation_and_ground_state": ["The learned potential PET-MAD, first guess at the structure, which DFT may not use (5 atoms): 7 s on 4 vCPUs (AMD EPYC).", "r²SCAN single point, 10 runs: from 7 s (5 atoms, 96 k-points, spin-polarised) to 27 s (10 atoms, 250 k-points, spin-polarised, light settings) on 4 vCPUs (Intel Xeon), summing to 2.4 min.", "r²SCAN single point, 2 runs (10 atoms, 250 k-points, spin-polarised, light settings): 11 to 14 s each on 16 vCPUs (Intel Xeon).", "r²SCAN relaxation (5 atoms, 576 k-points, 5 steps): 15 s on 4 vCPUs (Intel Xeon).", "r²SCAN single point with band energies (5 atoms, 576 k-points, bands at 356 k-points): 14 s on 4 vCPUs (Intel Xeon).", "r²SCAN single point with density of states (5 atoms, 7×7×7 k-mesh, 14×14×14 k-mesh for the density of states): 10 s on 4 vCPUs (Intel Xeon).", "r²SCAN+SOC single point with density of states (5 atoms, 7×7×7 k-mesh, 14×14×14 k-mesh for the density of states): 12 s on 16 vCPUs (AMD EPYC).", "Together these used 22 vCPU-minutes."]}}